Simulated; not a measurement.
{"material": "VZn₃ on Si(110)", "family": "metallic compounds on silicon and germanium", "design": {"semiconductor": "Si", "face": "(110)", "contact": "VZn3"}, "name": "VZn₃ on Si(110)", "semiconductor": "Si", "semiconductor_face": "(110)", "contact": "VZn3", "contact_structure": "relaxed from COD 1527225", "contact_space_group": "Pm-3m", "spin": "none, so any magnetic order is left out", "terminating_element": null, "segregated_element": null, "method": "Periodic cells of alternating semiconductor and contact, each with two interfaces and its own orientation of the contact, which takes the strain. The learned potential PET-MAD chose each cell's endings and arrangement. Our DFT code then relaxed all but the semiconductor's middle in r²SCAN (PAW, 480 eV). A barrier joins r²SCAN's Fermi level to the bulk's HSE06 band edges through the electrostatic potential in that middle, with spin–orbit coupling in the valence edge. It and the interface energy are means of the cell's two interfaces. The interface energy is against the bulk semiconductor and the strained contact, whose strain energy is the learned potential's, at the chemical potentials given, which are in the middle of any range that is left free, and against the pure element for any added atoms. That with no reservoir has each cell at the potentials that favour it least, of those that the two crystals allow. A relaxation has settled once its forces are under 0.12 eV/Å and the next step promises under 0.03 eV, or once they are under 0.35 eV/Å and two steps have gained under 0.03 eV.", "check_against_measurements": {"summary": "This method failed its comparison with measurements on such contacts. Against published barriers of 12 compound contacts on Si and Ge, half of them sputtered nitrides and most with one reading, it was 0.30 eV off (root mean square). The difference between two contacts was 0.36 eV off, which is worse than the 0.26 eV of predicting none, and had the right sign in only 7 of 18 pairs that differ by 0.2 eV or more. Three of the nitrides, including the worst miss, had an amorphous layer at the interface, which the calculation lacks, but it fails without them too. SiGe and interface energies are unchecked. So these values are this method's, and aren't known to be a real contact's.", "properties": {}}, "notes": ["every interface is clean and at 0 K; the search lets the outer 3 to 4 Å of each crystal mix, which for a reactive metal can take up most or all of the contact, as that may be only 11 Å thick", "the search is short and can miss the lowest arrangement, and the barriers have no image lowering or band bending", "the k-mesh is shifted to leave out the zone's centre, so states at a band's very edge aren't sampled; a negative barrier means that the Fermi level lies in the band, and its size is rough", "VASP supplied the band edges' small steps from the k-mesh to the true extrema, and the spin–orbit shift"], "caution": "Some of these results are doubtful; see the notes after them.", "electron_barrier_eV": 0.4, "hole_barrier_eV": 0.72, "hse06_band_gap_eV": 1.12, "interface_energy_J_per_m2": 0.84, "interface_energy_with_no_reservoir_J_per_m2": 0.91, "values_are": "means over the cells", "cells_without_a_result": 0, "barrier_standard_error_eV": 0.07, "barrier_standard_error_is": "from the 0.14 eV by which such a contact's cells usually scatter", "chemical_potentials_against_the_elements_eV": {"Si": 0.0, "V": -0.17, "Zn": -0.06}, "cells": [{"contact_face": "(110)", "contact_strains_percent": [1.8, 1.8], "area_angstrom2": 41.8, "formula": "Si48V12Zn30", "electron_barrier_eV": 0.35, "hole_barrier_eV": 0.77, "interface_energy_J_per_m2": 0.71, "rough_electron_barriers_at_the_semiconductors_upper_and_lower_faces_from_the_field_in_its_middle_eV": [0.17, 0.52], "depth_of_the_deepest_atom_whose_bonding_differs_from_the_bulks_angstrom": 3.9, "k_mesh": [4, 4, 1], "largest_force_eV_per_angstrom": 0.069, "relaxation_settled": true, "thickest_mixed_layer_angstrom": 1.3, "contact_atoms": 42, "contact_atoms_over_3.6_angstrom_from_the_semiconductors": 26, "structure_from_the_learned_potential": {"lattice_angstrom": [[3.846, 5.44, 0.0], [-3.846, 5.44, 0.0], [-1.942, -1.117, 36.45]], "species": ["Zn", "Zn", "Zn", "Zn", "Zn", "Zn", "V", "V", "Zn", "Zn", "Zn", "Zn", "V", "Si", "Si", "Si", "Si", "Si", "Si", "Si", "Si", "Si", "Si", "Si", "Si", "Si", "Si", "Si", "Si", "Si", "Si", "Si", "Si", "Si", "Si", "Si", "Si", "Si", "Si", "Si", "Si", "Si", "Si", "Si", "Si", "Si", "Si", "Si", "Si", "Si", "Si", "Si", "Si", "Si", "Si", "Si", "Si", "V", "Si", "Si", "Si", "Si", "Zn", "V", "Zn", "V", "Zn", "Zn", "Zn", "Zn", "V", "V", "Zn", "Zn", "Zn", "Zn", "Zn", "Zn", "V", "V", "Zn", "Zn", "Zn", "Zn", "Zn", "Zn", "V", "V", "Zn", "Zn"], "cartesian_positions_angstrom": [[-1.89, 5.239, -15.112], [1.897, 5.24, -15.112], [-1.893, 7.967, -15.066], [1.902, 7.968, -15.065], [0.005, 1.182, -13.908], [0.004, 6.62, -13.79], [0.002, 9.376, -13.755], [0.005, 3.837, -13.716], [-1.835, 5.304, -12.498], [1.847, 5.304, -12.498], [-1.762, 7.955, -12.29], [1.769, 7.955, -12.295], [0.003, 1.29, -11.375], [0.005, 9.55, -11.368], [0.002, 3.776, -11.309], [-1.896, 6.878, -9.797], [1.911, 6.877, -9.799], [0.007, 5.432, -9.62], [0.009, 10.838, -9.425], [-1.937, 8.15, -7.763], [1.948, 8.149, -7.764], [0.006, 4.101, -7.691], [0.006, 9.474, -7.581], [-1.914, 6.813, -5.797], [1.921, 6.813, -5.798], [-3.844, 5.466, -5.732], [0.003, 5.442, -5.765], [0.0, 9.519, -3.846], [0.0, 4.08, -3.846], [1.923, 2.72, -3.846], [-1.923, 2.72, -3.846], [-1.923, 6.8, -1.923], [1.923, 6.8, -1.923], [-3.846, 5.44, -1.923], [0.0, 5.44, -1.923], [0.0, 9.519, 0.0], [0.0, 4.08, 0.0], [-1.923, 8.159, 0.0], [-1.923, 2.72, 0.0], [-1.923, 6.8, 1.923], [1.923, 6.8, 1.923], [-3.846, 5.44, 1.923], [0.0, 5.44, 1.923], [0.0, 9.519, 3.846], [0.0, 4.08, 3.846], [-1.923, 8.159, 3.846], [-1.923, 2.72, 3.846], [-1.927, 6.829, 5.811], [1.92, 6.757, 5.765], [-3.82, 5.443, 5.751], [-0.035, 5.445, 5.748], [-0.016, 9.52, 7.654], [0.004, 4.08, 7.652], [1.918, 8.118, 7.685], [-1.929, 8.127, 7.796], [3.815, 5.552, 9.476], [0.014, 5.546, 9.478], [-1.94, 3.996, 9.738], [-1.929, 6.959, 9.903], [1.913, 6.901, 9.911], [-0.147, 9.054, 10.959], [0.118, 3.62, 10.964], [1.911, 5.43, 12.039], [1.912, 8.194, 12.055], [-1.938, 5.446, 12.082], [-1.937, 8.127, 12.152], [0.005, 6.79, 13.362], [-0.031, 1.351, 13.365], [-0.012, 9.549, 13.46], [-0.013, 4.11, 13.462], [-1.937, 5.496, 14.7], [1.91, 5.486, 14.725], [1.911, 8.195, 14.75], [-1.935, 8.199, 14.779], [-0.01, 9.562, 16.066], [-0.018, 4.122, 16.066], [-0.014, 1.404, 16.051], [-0.012, 6.844, 16.051], [-1.937, 8.196, 17.398], [1.91, 8.191, 17.389], [1.91, 5.475, 17.371], [-1.936, 5.478, 17.358], [-0.014, 6.84, 18.704], [-0.015, 1.4, 18.703], [-0.009, 9.559, 18.702], [-0.018, 4.12, 18.702], [-1.937, 5.489, 19.99], [1.909, 5.482, 20.005], [-1.937, 8.208, 20.028], [1.909, 8.196, 20.037]]}, "structure_relaxed_in_r2scan": {"lattice_angstrom": [[3.846, 5.44, 0.0], [-3.846, 5.44, 0.0], [-1.932, -1.06, 36.428]], "species": ["Zn", "Zn", "Zn", "Zn", "Zn", "Zn", "V", "V", "Zn", "Zn", "Zn", "Zn", "V", "Si", "Si", "Si", "Si", "Si", "Si", "Si", "Si", "Si", "Si", "Si", "Si", "Si", "Si", "Si", "Si", "Si", "Si", "Si", "Si", "Si", "Si", "Si", "Si", "Si", "Si", "Si", "Si", "Si", "Si", "Si", "Si", "Si", "Si", "Si", "Si", "Si", "Si", "Si", "Si", "Si", "Si", "Si", "Si", "V", "Si", "Si", "Si", "Si", "Zn", "V", "Zn", "V", "Zn", "Zn", "Zn", "Zn", "V", "V", "Zn", "Zn", "Zn", "Zn", "Zn", "Zn", "V", "V", "Zn", "Zn", "Zn", "Zn", "Zn", "Zn", "V", "V", "Zn", "Zn"], "cartesian_positions_angstrom": [[-1.908, 5.175, -15.087], [1.91, 5.175, -15.087], [-1.897, 7.898, -15.04], [1.9, 7.898, -15.041], [0.001, 1.13, -13.868], [0.001, 6.524, -13.75], [0.001, 9.304, -13.73], [0.001, 3.772, -13.64], [-1.867, 5.234, -12.481], [1.869, 5.233, -12.481], [-1.754, 7.892, -12.302], [1.756, 7.892, -12.303], [0.001, 1.264, -11.332], [0.002, 9.45, -11.326], [0.001, 3.72, -11.227], [-1.924, 6.876, -9.775], [1.925, 6.876, -9.775], [0.001, 5.442, -9.598], [0.001, 10.78, -9.428], [-1.941, 8.15, -7.753], [1.94, 8.151, -7.753], [-0.0, 4.104, -7.675], [-0.001, 9.462, -7.544], [-1.918, 6.81, -5.79], [1.918, 6.81, -5.791], [-3.847, 5.469, -5.719], [-0.0, 5.438, -5.759], [0.0, 9.519, -3.846], [0.0, 4.08, -3.846], [1.923, 2.72, -3.846], [-1.923, 2.72, -3.846], [-1.923, 6.8, -1.923], [1.923, 6.8, -1.923], [-3.846, 5.44, -1.923], [0.0, 5.44, -1.923], [0.0, 9.519, 0.0], [0.0, 4.08, 0.0], [-1.923, 8.159, 0.0], [-1.923, 2.72, 0.0], [-1.923, 6.8, 1.923], [1.923, 6.8, 1.923], [-3.846, 5.44, 1.923], [0.0, 5.44, 1.923], [0.0, 9.519, 3.846], [0.0, 4.08, 3.846], [-1.923, 8.159, 3.846], [-1.923, 2.72, 3.846], [-1.925, 6.828, 5.801], [1.922, 6.769, 5.764], [-3.824, 5.444, 5.742], [-0.026, 5.444, 5.742], [-0.026, 9.515, 7.629], [0.023, 4.075, 7.629], [1.922, 8.126, 7.684], [-1.925, 8.109, 7.791], [3.821, 5.573, 9.442], [0.019, 5.573, 9.443], [-1.927, 4.128, 9.628], [-1.927, 7.008, 9.919], [1.92, 6.943, 9.919], [-0.086, 9.052, 10.96], [0.076, 3.612, 10.961], [1.917, 5.427, 12.072], [1.918, 8.182, 12.101], [-1.929, 5.445, 12.087], [-1.928, 8.138, 12.1], [0.006, 6.784, 13.416], [-0.018, 1.345, 13.416], [0.01, 9.541, 13.468], [-0.022, 4.101, 13.469], [-1.93, 5.456, 14.718], [1.917, 5.453, 14.729], [1.916, 8.172, 14.769], [-1.93, 8.174, 14.753], [-0.006, 9.536, 16.072], [-0.008, 4.097, 16.072], [-0.008, 1.386, 16.07], [-0.006, 6.825, 16.07], [-1.93, 8.186, 17.395], [1.916, 8.177, 17.42], [1.916, 5.458, 17.38], [-1.93, 5.464, 17.378], [-0.011, 6.827, 18.72], [-0.004, 1.388, 18.72], [-0.001, 9.534, 18.711], [-0.014, 4.094, 18.711], [-1.931, 5.468, 20.017], [1.916, 5.463, 20.012], [-1.931, 8.191, 20.041], [1.916, 8.18, 20.071]]}}, {"contact_face": "(100)", "contact_strains_percent": [1.8, -4.1], "area_angstrom2": 83.7, "formula": "Si112V26Zn62", "electron_barrier_eV": 0.36, "hole_barrier_eV": 0.76, "interface_energy_J_per_m2": 0.69, "k_mesh": [6, 2, 1], "largest_force_eV_per_angstrom": 0.075, "relaxation_settled": true, "thickest_mixed_layer_angstrom": 2.0, "contact_atoms": 88, "contact_atoms_over_3.6_angstrom_from_the_semiconductors": 55, "structure_from_the_learned_potential": {"lattice_angstrom": [[0.0, 5.44, 0.0], [-15.386, 0.0, 0.0], [-0.983, -2.561, 40.445]], "species": ["Zn", "Zn", "Zn", "Zn", "Zn", "Zn", "Zn", "Zn", "Zn", "Zn", "Zn", "Zn", "Zn", "V", "V", "Zn", "Si", "Zn", "V", "V", "Zn", "V", "V", "Zn", "Si", "Si", "Si", "Si", "Si", "Si", "Si", "Zn", "Zn", "V", "Si", "Si", "Si", "Si", "Si", "Si", "Si", "Si", "Si", "Si", "Si", "Si", "Si", "Si", "Si", "Si", "Si", "Si", "Si", "Si", "Si", "Si", "Si", "Si", "Si", "Si", "Si", "Si", "Si", "Si", "Si", "Si", "Si", "Si", "Si", "Si", "Si", "Si", "Si", "Si", "Si", "Si", "Si", "Si", "Si", "Si", "Si", "Si", "Si", "Si", "Si", "Si", "Si", "Si", "Si", "Si", "Si", "Si", "Si", "Si", "Si", "Si", "Si", "Si", "Si", "Si", "Si", "Si", "Si", "Si", "Si", "Si", "Si", "Si", "Si", "Si", "Si", "Si", "Si", "Si", "Si", "Si", "Si", "Si", "Si", "Si", "Si", "Si", "Si", "Si", "Si", "Si", "Si", "Si", "Si", "Si", "Zn", "V", "Si", "Si", "Si", "Si", "Si", "Si", "Si", "Si", "V", "Zn", "V", "Zn", "Zn", "V", "Zn", "V", "V", "V", "Zn", "Zn", "Zn", "Zn", "Zn", "Zn", "Zn", "Zn", "Zn", "Zn", "Zn", "Zn", "Zn", "Zn", "V", "V", "V", "V", "V", "V", "Zn", "Zn", "Zn", "Zn", "Zn", "Zn", "Zn", "Zn", "Zn", "Zn", "Zn", "Zn", "Zn", "Zn", "Zn", "Zn", "Zn", "Zn", "V", "V", "V", "V", "V", "V", "Zn", "Zn", "Zn", "Zn", "Zn", "Zn"], "cartesian_positions_angstrom": [[-12.439, 4.812, -17.45], [-12.45, 2.037, -17.452], [-9.894, 1.986, -17.424], [-9.884, 4.771, -17.403], [-2.163, 4.562, -17.376], [-15.004, 4.709, -17.389], [-7.325, 4.637, -17.361], [-4.772, 4.546, -17.34], [-15.032, 2.013, -17.371], [-2.181, 1.912, -17.348], [-4.757, 1.873, -17.328], [-7.319, 1.91, -17.331], [-3.437, 0.469, -15.584], [-13.548, 3.506, -15.544], [-8.761, 3.37, -15.49], [-13.819, 0.837, -15.5], [-11.175, 3.422, -15.476], [-8.56, 0.706, -15.428], [-11.228, 0.745, -15.418], [-0.951, 0.416, -15.394], [-6.152, 3.107, -15.36], [-6.005, 0.415, -15.362], [-3.434, 3.238, -15.318], [-0.744, 3.087, -15.301], [-14.918, 4.733, -13.797], [-7.404, 4.652, -13.775], [-9.859, 1.982, -13.743], [-4.57, 4.708, -13.698], [-4.827, 1.805, -13.666], [-12.464, 4.845, -13.672], [-2.266, 1.73, -13.628], [-9.911, 4.776, -13.554], [-12.671, 1.924, -13.537], [-2.04, 4.52, -13.515], [-5.613, 2.66, -11.563], [-7.624, 3.955, -11.554], [-15.358, 4.059, -11.552], [-1.959, 2.768, -11.528], [-9.655, 2.713, -11.53], [-11.62, 4.098, -11.499], [-3.844, 4.213, -11.473], [-13.464, 2.63, -11.457], [-7.661, 5.414, -9.68], [0.0, 0.014, -9.638], [-9.603, 1.324, -9.63], [-5.756, 1.355, -9.614], [-1.91, 1.396, -9.604], [-11.541, 0.022, -9.594], [-3.831, 0.065, -9.552], [-13.463, 1.343, -9.542], [-9.599, 2.71, -7.71], [-7.687, 4.089, -7.716], [0.001, 4.1, -7.696], [-5.77, 2.733, -7.702], [-11.529, 4.062, -7.698], [-3.836, 4.081, -7.681], [-1.908, 2.739, -7.676], [-13.469, 2.728, -7.656], [-13.456, 1.355, -5.755], [-9.608, 1.361, -5.775], [-5.771, 1.365, -5.776], [-1.921, 1.359, -5.766], [-11.529, -0.004, -5.775], [-7.691, -0.002, -5.778], [-3.848, 0.006, -5.764], [0.002, 0.008, -5.765], [-11.539, 4.08, -3.846], [-7.693, 4.08, -3.846], [-3.846, 4.08, -3.846], [0.0, 4.08, -3.846], [-9.616, 2.72, -3.846], [-5.77, 2.72, -3.846], [-1.923, 2.72, -3.846], [-13.462, 2.72, -3.846], [-9.616, 1.36, -1.923], [-5.77, 1.36, -1.923], [-1.923, 1.36, -1.923], [-13.462, 1.36, -1.923], [-7.693, 0.0, -1.923], [-3.846, 0.0, -1.923], [0.0, 0.0, -1.923], [-11.539, 0.0, -1.923], [-7.693, 4.08, 0.0], [-3.846, 4.08, 0.0], [0.0, 4.08, 0.0], [-11.539, 4.08, 0.0], [-5.77, 2.72, 0.0], [-1.923, 2.72, 0.0], [-13.462, 2.72, 0.0], [-9.616, 2.72, 0.0], [-5.77, 1.36, 1.923], [-1.923, 1.36, 1.923], [-13.462, 1.36, 1.923], [-9.616, 1.36, 1.923], [-3.846, 0.0, 1.923], [0.0, 0.0, 1.923], [-11.539, 0.0, 1.923], [-7.693, 0.0, 1.923], [-3.846, 4.08, 3.846], [0.0, 4.08, 3.846], [-11.539, 4.08, 3.846], [-7.693, 4.08, 3.846], [-1.923, 2.72, 3.846], [-13.462, 2.72, 3.846], [-9.616, 2.72, 3.846], [-5.77, 2.72, 3.846], [-1.911, 1.344, 5.769], [-13.468, 1.384, 5.798], [-9.631, 1.353, 5.763], [-5.774, 1.335, 5.738], [0.01, -0.006, 5.785], [-11.56, 0.007, 5.78], [-7.699, 0.0, 5.757], [-3.845, -0.005, 5.756], [-3.852, 3.99, 7.613], [-7.69, 4.038, 7.643], [-9.63, 2.767, 7.644], [-5.784, 2.673, 7.656], [-1.916, 2.716, 7.682], [-13.464, 2.767, 7.74], [-15.412, 4.104, 7.744], [-11.532, 4.126, 7.739], [-3.82, 5.337, 9.48], [-7.774, 5.408, 9.527], [-5.778, 1.241, 9.532], [-9.561, 1.488, 9.572], [-0.076, 0.072, 9.654], [-13.487, 1.389, 9.664], [-2.056, 1.435, 9.648], [-11.49, 0.074, 9.67], [-5.743, 4.748, 11.62], [-13.391, 4.984, 11.632], [-5.598, 2.14, 11.667], [-8.39, 4.641, 11.683], [-3.046, 2.242, 11.705], [-3.231, 4.8, 11.714], [-8.712, 2.049, 11.72], [-10.863, 4.74, 11.845], [-13.442, 2.23, 11.847], [-0.523, 4.836, 11.873], [-7.131, 3.285, 13.318], [-11.973, 0.949, 13.4], [-4.343, 0.806, 13.416], [-1.741, 0.969, 13.453], [-14.827, 3.395, 13.467], [-1.998, 3.644, 13.468], [-6.922, 0.624, 13.479], [-12.26, 3.651, 13.482], [-14.566, 0.698, 13.501], [-9.449, 0.6, 13.517], [-9.737, 3.286, 13.61], [-4.548, 3.531, 13.654], [-0.599, 2.183, 15.395], [-5.745, 2.071, 15.407], [-8.278, 4.709, 15.423], [-10.894, 2.072, 15.439], [-5.75, 4.813, 15.436], [-0.603, 4.884, 15.425], [-13.426, 2.163, 15.433], [-8.284, 2.021, 15.432], [-3.162, 2.155, 15.43], [-3.166, 4.921, 15.43], [-10.867, 4.829, 15.445], [-13.421, 4.882, 15.467], [-1.894, 3.513, 17.33], [-14.722, 0.81, 17.328], [-7.01, 3.405, 17.352], [-4.46, 0.751, 17.341], [-12.142, 3.498, 17.353], [-9.572, 0.715, 17.332], [-1.896, 0.796, 17.333], [-14.717, 3.522, 17.334], [-7.018, 0.696, 17.338], [-4.456, 3.469, 17.327], [-12.148, 0.781, 17.346], [-9.577, 3.438, 17.334], [-3.177, 4.827, 19.251], [-0.616, 2.155, 19.239], [-8.291, 4.797, 19.256], [-5.733, 2.07, 19.266], [-13.436, 4.889, 19.235], [-10.853, 2.125, 19.242], [-0.615, 4.874, 19.239], [-13.432, 2.161, 19.235], [-5.734, 4.785, 19.262], [-3.177, 2.112, 19.253], [-10.852, 4.85, 19.241], [-8.295, 2.07, 19.258], [-1.898, 3.476, 21.163], [-14.715, 0.818, 21.143], [-7.014, 3.413, 21.182], [-4.459, 0.692, 21.172], [-12.143, 3.537, 21.118], [-9.579, 0.749, 21.173], [-1.894, 0.753, 21.157], [-14.73, 3.538, 21.135], [-7.022, 0.693, 21.188], [-4.458, 3.419, 21.201], [-12.144, 0.819, 21.137], [-9.57, 3.476, 21.156]]}, "structure_relaxed_in_r2scan": {"lattice_angstrom": [[0.0, 5.44, 0.0], [-15.386, 0.0, 0.0], [-0.985, -2.563, 40.463]], "species": ["Zn", "Zn", "Zn", "Zn", "Zn", "Zn", "Zn", "Zn", "Zn", "Zn", "Zn", "Zn", "Zn", "V", "V", "Zn", "Si", "Zn", "V", "V", "Zn", "V", "V", "Zn", "Si", "Si", "Si", "Si", "Si", "Si", "Si", "Zn", "Zn", "V", "Si", "Si", "Si", "Si", "Si", "Si", "Si", "Si", "Si", "Si", "Si", "Si", "Si", "Si", "Si", "Si", "Si", "Si", "Si", "Si", "Si", "Si", "Si", "Si", "Si", "Si", "Si", "Si", "Si", "Si", "Si", "Si", "Si", "Si", "Si", "Si", "Si", "Si", "Si", "Si", "Si", "Si", "Si", "Si", "Si", "Si", "Si", "Si", "Si", "Si", "Si", "Si", "Si", "Si", "Si", "Si", "Si", "Si", "Si", "Si", "Si", "Si", "Si", "Si", "Si", "Si", "Si", "Si", "Si", "Si", "Si", "Si", "Si", "Si", "Si", "Si", "Si", "Si", "Si", "Si", "Si", "Si", "Si", "Si", "Si", "Si", "Si", "Si", "Si", "Si", "Si", "Si", "Si", "Si", "Si", "Si", "Zn", "V", "Si", "Si", "Si", "Si", "Si", "Si", "Si", "Si", "V", "Zn", "V", "Zn", "Zn", "V", "Zn", "V", "V", "V", "Zn", "Zn", "Zn", "Zn", "Zn", "Zn", "Zn", "Zn", "Zn", "Zn", "Zn", "Zn", "Zn", "Zn", "V", "V", "V", "V", "V", "V", "Zn", "Zn", "Zn", "Zn", "Zn", "Zn", "Zn", "Zn", "Zn", "Zn", "Zn", "Zn", "Zn", "Zn", "Zn", "Zn", "Zn", "Zn", "V", "V", "V", "V", "V", "V", "Zn", "Zn", "Zn", "Zn", "Zn", "Zn"], "cartesian_positions_angstrom": [[-12.441, 4.803, -17.478], [-12.465, 2.031, -17.467], [-9.883, 1.996, -17.441], [-9.887, 4.779, -17.413], [-2.167, 4.566, -17.42], [-15.006, 4.699, -17.429], [-7.324, 4.65, -17.379], [-4.771, 4.547, -17.376], [-15.047, 2.01, -17.392], [-2.182, 1.914, -17.386], [-4.757, 1.884, -17.359], [-7.307, 1.925, -17.34], [-3.426, 0.461, -15.626], [-13.559, 3.518, -15.552], [-8.765, 3.4, -15.477], [-13.832, 0.819, -15.56], [-11.194, 3.431, -15.468], [-8.533, 0.735, -15.445], [-11.233, 0.766, -15.438], [-0.964, 0.379, -15.393], [-6.147, 3.11, -15.354], [-5.966, 0.384, -15.341], [-3.425, 3.237, -15.324], [-0.752, 3.072, -15.304], [-14.903, 4.716, -13.787], [-7.434, 4.667, -13.76], [-9.827, 2.006, -13.751], [-4.511, 4.753, -13.67], [-4.843, 1.816, -13.651], [-12.457, 4.889, -13.681], [-2.28, 1.699, -13.636], [-9.933, 4.833, -13.59], [-12.758, 1.921, -13.579], [-2.008, 4.528, -13.478], [-5.632, 2.618, -11.527], [-7.612, 3.949, -11.543], [-15.375, 4.058, -11.549], [-1.973, 2.744, -11.525], [-9.646, 2.71, -11.519], [-11.613, 4.101, -11.514], [-3.881, 4.154, -11.431], [-13.48, 2.635, -11.478], [-7.664, 5.398, -9.665], [0.008, 0.005, -9.641], [-9.598, 1.324, -9.624], [-5.755, 1.324, -9.592], [-1.9, 1.384, -9.6], [-11.537, 0.023, -9.612], [-3.822, 0.048, -9.542], [-13.462, 1.352, -9.556], [-9.596, 2.705, -7.708], [-7.691, 4.085, -7.705], [0.004, 4.099, -7.697], [-5.774, 2.727, -7.7], [-11.524, 4.067, -7.71], [-3.833, 4.068, -7.673], [-1.903, 2.732, -7.675], [-13.465, 2.732, -7.668], [-13.455, 1.36, -5.76], [-9.611, 1.36, -5.773], [-5.769, 1.363, -5.775], [-1.917, 1.357, -5.765], [-11.53, -0.007, -5.781], [-7.691, 0.0, -5.775], [-3.844, 0.003, -5.764], [0.007, 0.006, -5.767], [-11.539, 4.08, -3.846], [-7.693, 4.08, -3.846], [-3.846, 4.08, -3.846], [0.0, 4.08, -3.846], [-9.616, 2.72, -3.846], [-5.77, 2.72, -3.846], [-1.923, 2.72, -3.846], [-13.462, 2.72, -3.846], [-9.616, 1.36, -1.923], [-5.77, 1.36, -1.923], [-1.923, 1.36, -1.923], [-13.462, 1.36, -1.923], [-7.693, 0.0, -1.923], [-3.846, 0.0, -1.923], [0.0, 0.0, -1.923], [-11.539, 0.0, -1.923], [-7.693, 4.08, 0.0], [-3.846, 4.08, 0.0], [0.0, 4.08, 0.0], [-11.539, 4.08, 0.0], [-5.77, 2.72, 0.0], [-1.923, 2.72, 0.0], [-13.462, 2.72, 0.0], [-9.616, 2.72, 0.0], [-5.77, 1.36, 1.923], [-1.923, 1.36, 1.923], [-13.462, 1.36, 1.923], [-9.616, 1.36, 1.923], [-3.846, 0.0, 1.923], [0.0, 0.0, 1.923], [-11.539, 0.0, 1.923], [-7.693, 0.0, 1.923], [-3.846, 4.08, 3.846], [0.0, 4.08, 3.846], [-11.539, 4.08, 3.846], [-7.693, 4.08, 3.846], [-1.923, 2.72, 3.846], [-13.462, 2.72, 3.846], [-9.616, 2.72, 3.846], [-5.77, 2.72, 3.846], [-1.905, 1.348, 5.772], [-13.46, 1.392, 5.796], [-9.627, 1.346, 5.764], [-5.769, 1.334, 5.736], [0.021, 0.004, 5.778], [-11.556, 0.005, 5.78], [-7.692, -0.006, 5.762], [-3.841, -0.004, 5.758], [-3.847, 4.002, 7.618], [-7.676, 4.021, 7.643], [-9.621, 2.756, 7.643], [-5.767, 2.654, 7.659], [-1.899, 2.741, 7.668], [-13.453, 2.775, 7.735], [-15.398, 4.126, 7.732], [-11.516, 4.131, 7.74], [-3.772, 5.37, 9.474], [-7.774, 5.382, 9.522], [-5.778, 1.222, 9.536], [-9.54, 1.482, 9.576], [-0.09, 0.08, 9.642], [-13.494, 1.408, 9.661], [-2.041, 1.476, 9.621], [-11.481, 0.08, 9.66], [-5.776, 4.748, 11.676], [-13.423, 5.016, 11.606], [-5.572, 2.173, 11.648], [-8.421, 4.607, 11.683], [-3.071, 2.275, 11.676], [-3.273, 4.804, 11.718], [-8.711, 2.073, 11.735], [-10.865, 4.727, 11.815], [-13.449, 2.25, 11.845], [-0.501, 4.772, 11.854], [-7.123, 3.284, 13.354], [-11.973, 0.963, 13.387], [-4.376, 0.823, 13.422], [-1.759, 0.959, 13.428], [-14.816, 3.387, 13.499], [-1.996, 3.653, 13.443], [-6.952, 0.638, 13.522], [-12.26, 3.692, 13.484], [-14.561, 0.674, 13.49], [-9.462, 0.591, 13.509], [-9.739, 3.285, 13.629], [-4.532, 3.527, 13.687], [-0.606, 2.165, 15.393], [-5.749, 2.069, 15.445], [-8.282, 4.728, 15.448], [-10.903, 2.074, 15.453], [-5.754, 4.812, 15.455], [-0.61, 4.87, 15.445], [-13.431, 2.163, 15.455], [-8.303, 2.032, 15.452], [-3.156, 2.14, 15.45], [-3.166, 4.914, 15.439], [-10.863, 4.847, 15.469], [-13.423, 4.884, 15.486], [-1.898, 3.497, 17.336], [-14.722, 0.8, 17.332], [-7.014, 3.425, 17.356], [-4.464, 0.74, 17.35], [-12.145, 3.505, 17.355], [-9.578, 0.728, 17.348], [-1.896, 0.783, 17.338], [-14.721, 3.509, 17.338], [-7.022, 0.711, 17.354], [-4.454, 3.464, 17.338], [-12.148, 0.782, 17.361], [-9.579, 3.447, 17.346], [-3.181, 4.822, 19.253], [-0.616, 2.14, 19.247], [-8.295, 4.803, 19.263], [-5.737, 2.077, 19.267], [-13.436, 4.881, 19.24], [-10.859, 2.132, 19.253], [-0.62, 4.862, 19.234], [-13.434, 2.158, 19.237], [-5.739, 4.791, 19.268], [-3.18, 2.11, 19.253], [-10.855, 4.851, 19.252], [-8.298, 2.081, 19.268], [-1.903, 3.472, 21.157], [-14.714, 0.801, 21.145], [-7.02, 3.428, 21.188], [-4.461, 0.702, 21.162], [-12.146, 3.53, 21.129], [-9.58, 0.757, 21.179], [-1.892, 0.747, 21.148], [-14.731, 3.526, 21.128], [-7.021, 0.705, 21.186], [-4.462, 3.425, 21.192], [-12.144, 0.811, 21.141], [-9.57, 3.481, 21.164]]}}, {"contact_face": "(100)", "contact_strains_percent": [1.8, -4.1], "area_angstrom2": 83.7, "formula": "Si105V26Zn61", "electron_barrier_eV": 0.42, "hole_barrier_eV": 0.69, "interface_energy_J_per_m2": 0.91, "rough_electron_barriers_at_the_semiconductors_upper_and_lower_faces_from_the_field_in_its_middle_eV": [0.35, 0.5], "k_mesh": [4, 4, 1], "largest_force_eV_per_angstrom": 0.094, "relaxation_settled": true, "thickest_mixed_layer_angstrom": 0.2, "contact_atoms": 87, "contact_atoms_over_3.6_angstrom_from_the_semiconductors": 60, "structure_from_the_learned_potential": {"lattice_angstrom": [[7.693, 0.0, 0.0], [0.0, 10.879, 0.0], [-3.651, -5.298, 38.523]], "species": ["Zn", "Zn", "Zn", "Zn", "Zn", "Zn", "Zn", "Zn", "Zn", "Zn", "Zn", "Zn", "Zn", "Zn", "V", "Zn", "V", "V", "V", "Zn", "Zn", "Zn", "V", "V", "Si", "Si", "Si", "Si", "Si", "Si", "V", "Si", "Si", "Si", "Si", "Si", "Si", "Si", "Si", "Si", "Si", "Si", "Si", "Si", "Si", "Si", "Si", "Si", "Si", "Si", "Si", "Si", "Si", "Si", "Si", "Si", "Si", "Si", "Si", "Si", "Si", "Si", "Si", "Si", "Si", "Si", "Si", "Si", "Si", "Si", "Si", "Si", "Si", "Si", "Si", "Si", "Si", "Si", "Si", "Si", "Si", "Si", "Si", "Si", "Si", "Si", "Si", "Si", "Si", "Si", "Si", "Si", "Si", "Si", "Si", "Si", "Si", "Si", "Si", "Si", "Si", "Si", "Si", "Si", "Si", "Si", "Si", "Si", "Si", "Si", "Si", "Si", "Si", "Si", "Si", "Si", "Si", "Si", "Si", "Si", "Si", "Si", "Si", "Si", "Si", "V", "Si", "Si", "Zn", "Si", "Si", "Si", "V", "V", "Zn", "Zn", "V", "Zn", "V", "V", "Zn", "Zn", "Zn", "V", "Zn", "Zn", "Zn", "Zn", "Zn", "Zn", "Zn", "Zn", "Zn", "Zn", "Zn", "Zn", "V", "V", "V", "V", "V", "V", "Zn", "Zn", "Zn", "Zn", "Zn", "Zn", "Zn", "Zn", "Zn", "Zn", "Zn", "Zn", "Zn", "Zn", "Zn", "Zn", "Zn", "Zn", "V", "V", "V", "V", "V", "V", "Zn", "Zn", "Zn", "Zn", "Zn", "Zn"], "cartesian_positions_angstrom": [[5.953, 0.113, -15.518], [0.188, 1.893, -15.472], [2.112, 3.676, -15.451], [4.043, 1.898, -15.466], [2.122, 0.059, -15.445], [0.187, 9.09, -15.425], [4.032, 9.114, -15.41], [0.183, 5.529, -15.367], [4.036, 5.528, -15.361], [5.958, 3.73, -15.37], [2.112, 7.37, -15.349], [5.948, 7.251, -15.332], [5.946, 9.169, -13.683], [2.106, 5.556, -13.581], [0.081, 0.063, -13.585], [5.987, 2.037, -13.524], [4.185, 0.134, -13.526], [3.864, 3.62, -13.471], [0.366, 3.62, -13.48], [2.131, 1.657, -13.472], [2.133, 9.346, -13.444], [5.946, 5.327, -13.311], [0.148, 7.339, -13.296], [4.026, 7.356, -13.263], [0.168, 1.787, -11.863], [4.215, 1.925, -11.771], [3.957, 5.321, -11.763], [0.231, 5.307, -11.758], [3.998, 9.392, -11.688], [0.268, 9.346, -11.678], [6.033, 0.082, -11.646], [2.067, 7.395, -11.66], [2.091, 3.564, -11.605], [5.937, 7.84, -11.525], [1.947, 1.445, -9.907], [0.071, 10.767, -9.757], [5.462, 1.376, -9.72], [3.726, 10.654, -9.681], [0.055, 5.569, -9.46], [3.949, 5.569, -9.453], [2.004, 6.849, -9.399], [5.853, 6.901, -9.387], [1.945, 2.642, -7.824], [5.765, 2.667, -7.767], [0.014, 9.612, -7.671], [0.024, 3.993, -7.755], [3.854, 4.021, -7.724], [3.834, 9.549, -7.614], [1.915, 8.248, -7.573], [5.794, 8.282, -7.563], [5.778, 6.781, -5.752], [5.779, 1.37, -5.78], [1.911, 6.772, -5.752], [1.934, 1.394, -5.799], [0.018, 0.045, -5.746], [-0.003, 5.387, -5.804], [3.847, 0.045, -5.738], [3.844, 5.414, -5.792], [0.0, 9.519, -3.846], [0.0, 4.08, -3.846], [3.846, 9.519, -3.846], [3.846, 4.08, -3.846], [1.923, 2.72, -3.846], [1.923, 8.159, -3.846], [5.77, 2.72, -3.846], [5.77, 8.159, -3.846], [1.923, 1.36, -1.923], [1.923, 6.8, -1.923], [5.77, 1.36, -1.923], [5.77, 6.8, -1.923], [3.846, 5.44, -1.923], [3.846, 0.0, -1.923], [0.0, 5.44, -1.923], [0.0, 0.0, -1.923], [3.846, 4.08, 0.0], [3.846, 9.519, 0.0], [0.0, 4.08, 0.0], [0.0, 9.519, 0.0], [5.77, 8.159, 0.0], [5.77, 2.72, 0.0], [1.923, 8.159, 0.0], [1.923, 2.72, 0.0], [5.77, 6.8, 1.923], [5.77, 1.36, 1.923], [1.923, 6.8, 1.923], [1.923, 1.36, 1.923], [0.0, 0.0, 1.923], [0.0, 5.44, 1.923], [3.846, 0.0, 1.923], [3.846, 5.44, 1.923], [0.0, 9.519, 3.846], [0.0, 4.08, 3.846], [3.846, 9.519, 3.846], [3.846, 4.08, 3.846], [1.923, 2.72, 3.846], [1.923, 8.159, 3.846], [5.77, 2.72, 3.846], [5.77, 8.159, 3.846], [1.906, 1.322, 5.744], [1.932, 6.818, 5.787], [5.751, 1.331, 5.749], [5.781, 6.816, 5.782], [3.852, 5.477, 5.747], [3.834, -0.044, 5.801], [0.007, 5.474, 5.748], [-0.019, -0.035, 5.792], [5.746, 2.79, 7.581], [1.902, 2.775, 7.578], [3.797, 4.092, 7.622], [7.658, 4.091, 7.628], [0.021, 9.476, 7.741], [3.879, 9.457, 7.753], [1.927, 8.13, 7.767], [5.793, 8.108, 7.767], [5.918, 1.429, 9.433], [2.075, 1.426, 9.439], [3.992, 0.114, 9.504], [0.143, 0.117, 9.509], [3.73, 5.258, 9.641], [7.584, 5.262, 9.654], [5.511, 6.781, 9.712], [1.601, 6.869, 9.733], [6.035, 2.096, 11.666], [2.219, 2.141, 11.668], [4.215, 3.991, 11.671], [2.386, 5.763, 11.704], [0.478, 4.016, 11.696], [4.295, 7.533, 11.789], [6.25, 5.724, 11.793], [4.177, 10.789, 11.825], [0.304, 10.808, 11.834], [0.611, 7.611, 11.888], [0.3, 2.023, 13.289], [4.183, 2.006, 13.319], [2.279, 0.094, 13.427], [6.122, 0.108, 13.463], [4.204, 5.674, 13.505], [6.183, 7.519, 13.545], [0.477, 5.707, 13.543], [4.274, 9.235, 13.601], [6.158, 3.902, 13.596], [2.361, 7.556, 13.62], [2.307, 3.874, 13.626], [0.374, 9.255, 13.629], [2.295, 1.992, 15.372], [6.14, 1.998, 15.378], [4.222, 0.245, 15.425], [0.382, 3.809, 15.425], [4.228, 3.811, 15.424], [0.38, 0.259, 15.43], [6.163, 5.674, 15.452], [2.314, 9.304, 15.472], [6.153, 9.291, 15.481], [4.238, 7.449, 15.512], [2.316, 5.665, 15.505], [0.395, 7.457, 15.522], [4.236, 5.624, 17.374], [4.23, 2.026, 17.357], [4.233, 9.305, 17.366], [0.385, 5.623, 17.376], [0.38, 2.028, 17.36], [0.384, 9.31, 17.362], [6.157, 7.468, 17.386], [6.153, 3.82, 17.332], [6.151, 0.236, 17.353], [2.312, 7.476, 17.395], [2.307, 3.811, 17.345], [2.306, 0.237, 17.35], [4.234, 7.473, 19.279], [4.23, 3.824, 19.282], [4.232, 0.224, 19.276], [0.385, 7.476, 19.275], [0.385, 3.824, 19.282], [0.382, 0.224, 19.279], [6.153, 5.638, 19.275], [6.153, 2.026, 19.281], [6.154, 9.298, 19.279], [2.308, 5.639, 19.281], [2.306, 2.023, 19.281], [2.307, 9.302, 19.277], [4.238, 5.636, 21.182], [4.229, 2.007, 21.198], [4.23, 9.312, 21.195], [0.379, 5.64, 21.173], [0.384, 2.013, 21.203], [0.385, 9.309, 21.196], [6.155, 7.472, 21.171], [6.154, 3.817, 21.205], [6.155, 0.234, 21.226], [2.309, 7.497, 21.165], [2.305, 3.807, 21.21], [2.304, 0.223, 21.223]]}, "structure_relaxed_in_r2scan": {"lattice_angstrom": [[7.693, 0.0, 0.0], [0.0, 10.879, 0.0], [-3.64, -5.305, 38.555]], "species": ["Zn", "Zn", "Zn", "Zn", "Zn", "Zn", "Zn", "Zn", "Zn", "Zn", "Zn", "Zn", "Zn", "Zn", "V", "Zn", "V", "V", "V", "Zn", "Zn", "Zn", "V", "V", "Si", "Si", "Si", "Si", "Si", "Si", "V", "Si", "Si", "Si", "Si", "Si", "Si", "Si", "Si", "Si", "Si", "Si", "Si", "Si", "Si", "Si", "Si", "Si", "Si", "Si", "Si", "Si", "Si", "Si", "Si", "Si", "Si", "Si", "Si", "Si", "Si", "Si", "Si", "Si", "Si", "Si", "Si", "Si", "Si", "Si", "Si", "Si", "Si", "Si", "Si", "Si", "Si", "Si", "Si", "Si", "Si", "Si", "Si", "Si", "Si", "Si", "Si", "Si", "Si", "Si", "Si", "Si", "Si", "Si", "Si", "Si", "Si", "Si", "Si", "Si", "Si", "Si", "Si", "Si", "Si", "Si", "Si", "Si", "Si", "Si", "Si", "Si", "Si", "Si", "Si", "Si", "Si", "Si", "Si", "Si", "Si", "Si", "Si", "Si", "Si", "V", "Si", "Si", "Zn", "Si", "Si", "Si", "V", "V", "Zn", "Zn", "V", "Zn", "V", "V", "Zn", "Zn", "Zn", "V", "Zn", "Zn", "Zn", "Zn", "Zn", "Zn", "Zn", "Zn", "Zn", "Zn", "Zn", "Zn", "V", "V", "V", "V", "V", "V", "Zn", "Zn", "Zn", "Zn", "Zn", "Zn", "Zn", "Zn", "Zn", "Zn", "Zn", "Zn", "Zn", "Zn", "Zn", "Zn", "Zn", "Zn", "V", "V", "V", "V", "V", "V", "Zn", "Zn", "Zn", "Zn", "Zn", "Zn"], "cartesian_positions_angstrom": [[5.951, 0.132, -15.509], [0.179, 1.902, -15.49], [2.103, 3.684, -15.498], [4.034, 1.907, -15.49], [2.102, 0.084, -15.447], [0.177, 9.131, -15.434], [4.02, 9.146, -15.43], [0.171, 5.532, -15.42], [4.028, 5.545, -15.427], [5.953, 3.728, -15.412], [2.101, 7.394, -15.391], [5.939, 7.273, -15.377], [5.934, 9.169, -13.71], [2.094, 5.573, -13.616], [0.018, 0.121, -13.484], [5.972, 2.069, -13.508], [4.215, 0.175, -13.477], [3.873, 3.671, -13.54], [0.36, 3.636, -13.51], [2.127, 1.685, -13.466], [2.122, 9.395, -13.453], [5.954, 5.351, -13.371], [0.144, 7.327, -13.308], [4.003, 7.351, -13.276], [0.171, 1.89, -11.793], [4.19, 2.039, -11.747], [3.991, 5.308, -11.789], [0.227, 5.289, -11.764], [3.988, 9.388, -11.677], [0.312, 9.32, -11.668], [6.018, -0.022, -11.604], [2.049, 7.466, -11.644], [2.126, 3.654, -11.698], [5.934, 7.867, -11.553], [1.88, 1.39, -9.941], [0.075, 10.658, -9.72], [5.478, 1.516, -9.811], [3.762, 10.686, -9.689], [0.048, 5.548, -9.462], [3.96, 5.54, -9.472], [2.008, 6.83, -9.398], [5.853, 6.909, -9.408], [1.938, 2.618, -7.852], [5.769, 2.665, -7.758], [-0.003, 9.564, -7.638], [0.027, 3.986, -7.74], [3.849, 4.005, -7.725], [3.844, 9.558, -7.622], [1.928, 8.237, -7.576], [5.777, 8.252, -7.554], [5.768, 6.764, -5.75], [5.781, 1.365, -5.78], [1.915, 6.768, -5.751], [1.934, 1.397, -5.807], [0.022, 0.041, -5.743], [-0.001, 5.386, -5.803], [3.846, 0.043, -5.737], [3.838, 5.4, -5.795], [0.0, 9.519, -3.846], [0.0, 4.08, -3.846], [3.846, 9.519, -3.846], [3.846, 4.08, -3.846], [1.923, 2.72, -3.846], [1.923, 8.159, -3.846], [5.77, 2.72, -3.846], [5.77, 8.159, -3.846], [1.923, 1.36, -1.923], [1.923, 6.8, -1.923], [5.77, 1.36, -1.923], [5.77, 6.8, -1.923], [3.846, 5.44, -1.923], [3.846, 0.0, -1.923], [0.0, 5.44, -1.923], [0.0, 0.0, -1.923], [3.846, 4.08, 0.0], [3.846, 9.519, 0.0], [0.0, 4.08, 0.0], [0.0, 9.519, 0.0], [5.77, 8.159, 0.0], [5.77, 2.72, 0.0], [1.923, 8.159, 0.0], [1.923, 2.72, 0.0], [5.77, 6.8, 1.923], [5.77, 1.36, 1.923], [1.923, 6.8, 1.923], [1.923, 1.36, 1.923], [0.0, 0.0, 1.923], [0.0, 5.44, 1.923], [3.846, 0.0, 1.923], [3.846, 5.44, 1.923], [0.0, 9.519, 3.846], [0.0, 4.08, 3.846], [3.846, 9.519, 3.846], [3.846, 4.08, 3.846], [1.923, 2.72, 3.846], [1.923, 8.159, 3.846], [5.77, 2.72, 3.846], [5.77, 8.159, 3.846], [1.906, 1.327, 5.75], [1.938, 6.817, 5.785], [5.744, 1.327, 5.752], [5.784, 6.817, 5.78], [3.858, 5.472, 5.75], [3.829, -0.047, 5.799], [0.012, 5.478, 5.737], [-0.018, -0.034, 5.793], [5.735, 2.781, 7.584], [1.902, 2.783, 7.583], [3.794, 4.111, 7.647], [7.644, 4.089, 7.606], [0.04, 9.47, 7.735], [3.88, 9.449, 7.742], [1.939, 8.105, 7.771], [5.807, 8.112, 7.755], [5.918, 1.425, 9.441], [2.077, 1.437, 9.449], [3.989, 0.099, 9.503], [0.148, 0.103, 9.514], [3.726, 5.305, 9.664], [7.57, 5.252, 9.632], [5.487, 6.832, 9.722], [1.587, 6.84, 9.738], [6.021, 2.182, 11.651], [2.214, 2.194, 11.673], [4.255, 3.991, 11.683], [2.455, 5.77, 11.784], [0.475, 4.058, 11.678], [4.321, 7.604, 11.792], [6.252, 5.763, 11.818], [4.16, 10.746, 11.824], [0.308, 10.764, 11.834], [0.652, 7.65, 11.864], [0.307, 2.045, 13.286], [4.165, 2.01, 13.325], [2.274, 0.117, 13.449], [6.119, 0.144, 13.448], [4.178, 5.689, 13.502], [6.189, 7.542, 13.571], [0.509, 5.712, 13.533], [4.276, 9.26, 13.611], [6.157, 3.917, 13.616], [2.359, 7.576, 13.658], [2.307, 3.87, 13.672], [0.378, 9.27, 13.624], [2.291, 1.996, 15.422], [6.142, 2.007, 15.412], [4.226, 0.246, 15.457], [0.378, 3.825, 15.459], [4.229, 3.815, 15.47], [0.38, 0.258, 15.459], [6.171, 5.685, 15.471], [2.318, 9.323, 15.496], [6.161, 9.314, 15.499], [4.248, 7.476, 15.534], [2.324, 5.679, 15.535], [0.399, 7.478, 15.536], [4.236, 5.645, 17.383], [4.231, 2.032, 17.38], [4.237, 9.312, 17.386], [0.388, 5.641, 17.388], [0.38, 2.038, 17.381], [0.381, 9.315, 17.382], [6.161, 7.479, 17.393], [6.153, 3.834, 17.353], [6.153, 0.241, 17.376], [2.312, 7.489, 17.405], [2.307, 3.827, 17.372], [2.306, 0.239, 17.377], [4.234, 7.475, 19.29], [4.236, 3.838, 19.297], [4.226, 0.234, 19.297], [0.385, 7.478, 19.291], [0.383, 3.838, 19.299], [0.389, 0.235, 19.297], [6.156, 5.646, 19.285], [6.154, 2.037, 19.296], [6.156, 9.304, 19.295], [2.31, 5.646, 19.292], [2.307, 2.04, 19.301], [2.307, 9.306, 19.295], [4.234, 5.653, 21.199], [4.231, 2.029, 21.216], [4.228, 9.304, 21.197], [0.385, 5.651, 21.196], [0.383, 2.034, 21.215], [0.387, 9.303, 21.202], [6.157, 7.468, 21.182], [6.154, 3.837, 21.222], [6.153, 0.24, 21.226], [2.309, 7.491, 21.182], [2.308, 3.83, 21.225], [2.308, 0.23, 21.227]]}}, {"contact_face": "(110)", "contact_strains_percent": [1.8, 1.8], "area_angstrom2": 62.8, "formula": "Si78V15Zn51", "electron_barrier_eV": 0.46, "hole_barrier_eV": 0.66, "interface_energy_J_per_m2": 1.06, "k_mesh": [4, 4, 1], "largest_force_eV_per_angstrom": 0.078, "relaxation_settled": true, "thickest_mixed_layer_angstrom": 0.0, "contact_atoms": 66, "contact_atoms_over_3.6_angstrom_from_the_semiconductors": 44, "structure_from_the_learned_potential": {"lattice_angstrom": [[3.846, 5.44, 0.0], [-7.693, 5.44, 0.0], [-1.305, -1.835, 39.392]], "species": ["Zn", "Zn", "Zn", "Zn", "Zn", "Zn", "Zn", "V", "V", "Zn", "Zn", "V", "Zn", "Zn", "Zn", "Zn", "Zn", "Zn", "Si", "Si", "Si", "Si", "Si", "Si", "Si", "Si", "Si", "Si", "Si", "Si", "Si", "Si", "Si", "Si", "Si", "Si", "Si", "Si", "Si", "Si", "Si", "Si", "Si", "Si", "Si", "Si", "Si", "Si", "Si", "Si", "Si", "Si", "Si", "Si", "Si", "Si", "Si", "Si", "Si", "Si", "Si", "Si", "Si", "Si", "Si", "Si", "Si", "Si", "Si", "Si", "Si", "Si", "Si", "Si", "Si", "Si", "Si", "Si", "Si", "Si", "Si", "Si", "Si", "Si", "Si", "Si", "Si", "Si", "Si", "Si", "Si", "Si", "Si", "Si", "Si", "Si", "Zn", "Zn", "Zn", "Zn", "Zn", "Zn", "V", "Zn", "Zn", "V", "V", "Zn", "Zn", "Zn", "Zn", "Zn", "Zn", "Zn", "Zn", "Zn", "Zn", "V", "V", "V", "Zn", "Zn", "Zn", "Zn", "Zn", "Zn", "Zn", "Zn", "Zn", "V", "V", "V", "Zn", "Zn", "Zn", "Zn", "Zn", "Zn", "Zn", "Zn", "Zn", "V", "V", "V"], "cartesian_positions_angstrom": [[2.244, 6.588, -15.738], [-0.302, 5.654, -15.741], [-2.86, 4.758, -15.729], [0.955, 2.05, -15.731], [-5.436, 3.862, -15.707], [-4.16, 8.387, -15.711], [-4.798, 6.124, -14.534], [-2.14, 7.049, -14.405], [-3.609, 10.633, -14.404], [1.564, 4.295, -14.403], [-3.469, 2.51, -14.403], [-0.955, 3.4, -14.283], [-0.348, 5.754, -13.156], [2.295, 6.487, -13.148], [-2.923, 4.954, -13.153], [1.018, 1.851, -13.155], [-5.593, 4.185, -13.087], [-4.004, 8.063, -13.095], [-1.705, 7.469, -11.912], [-4.042, 10.207, -11.904], [-1.95, 2.796, -11.582], [0.06, 4.035, -11.568], [-5.586, 8.375, -11.301], [-4.011, 3.87, -11.295], [-1.966, 6.682, -9.699], [0.062, 0.134, -9.698], [-1.919, 1.392, -9.655], [0.017, 5.431, -9.644], [-5.691, 6.88, -9.525], [-3.904, 5.372, -9.524], [-1.942, 8.132, -7.784], [-3.816, 9.565, -7.781], [-1.916, 2.723, -7.697], [0.009, 4.091, -7.693], [1.953, 2.774, -7.626], [-3.861, 4.038, -7.626], [-1.936, 6.811, -5.804], [-5.758, 6.808, -5.748], [-1.91, 1.354, -5.778], [-3.85, 5.438, -5.745], [0.019, -0.001, -5.798], [-0.006, 5.454, -5.773], [-3.846, 4.08, -3.846], [-3.846, 9.519, -3.846], [0.0, 4.08, -3.846], [-1.923, 8.159, -3.846], [1.923, 2.72, -3.846], [-1.923, 2.72, -3.846], [-1.923, 6.8, -1.923], [-5.77, 6.8, -1.923], [-1.923, 1.36, -1.923], [-3.846, 5.44, -1.923], [0.0, 0.0, -1.923], [0.0, 5.44, -1.923], [-3.846, 4.08, 0.0], [-3.846, 9.519, 0.0], [0.0, 4.08, 0.0], [-1.923, 8.159, 0.0], [1.923, 2.72, 0.0], [-1.923, 2.72, 0.0], [-1.923, 6.8, 1.923], [-5.77, 6.8, 1.923], [-1.923, 1.36, 1.923], [-3.846, 5.44, 1.923], [0.0, 0.0, 1.923], [0.0, 5.44, 1.923], [-3.846, 4.08, 3.846], [-3.846, 9.519, 3.846], [0.0, 4.08, 3.846], [-1.923, 8.159, 3.846], [1.923, 2.72, 3.846], [-1.923, 2.72, 3.846], [-1.918, 6.803, 5.745], [-5.765, 6.789, 5.776], [-1.943, 1.366, 5.801], [-3.835, 5.435, 5.799], [-0.014, 0.009, 5.775], [-0.01, 5.434, 5.746], [-0.029, 4.028, 7.622], [-1.907, 8.204, 7.624], [-3.851, 9.519, 7.693], [-5.777, 8.153, 7.696], [-3.829, 4.114, 7.776], [-1.955, 2.682, 7.781], [-0.078, 5.357, 9.522], [-1.864, 6.865, 9.519], [-3.849, 10.852, 9.647], [-5.785, 6.813, 9.649], [1.861, 6.666, 9.691], [-3.803, 5.557, 9.695], [-0.187, 3.852, 11.291], [-1.765, 8.36, 11.294], [-3.816, 9.449, 11.571], [1.87, 2.772, 11.576], [-4.06, 4.748, 11.898], [-1.727, 2.015, 11.9], [-1.768, 4.165, 13.083], [-0.18, 8.041, 13.084], [0.899, 4.942, 13.145], [-2.852, 7.263, 13.143], [-5.427, 6.466, 13.146], [-0.369, 0.302, 13.148], [-4.824, 8.826, 14.264], [-2.304, 9.713, 14.4], [0.355, 2.496, 14.403], [-2.163, 1.592, 14.399], [-3.633, 5.172, 14.398], [-0.973, 6.103, 14.525], [-1.613, 3.842, 15.706], [-0.335, 8.363, 15.704], [-2.915, 7.471, 15.721], [0.966, 4.738, 15.725], [3.522, 5.639, 15.732], [-5.469, 6.57, 15.732], [-4.82, 8.825, 17.01], [1.59, 7.008, 17.051], [-3.537, 5.196, 17.05], [0.295, 2.48, 17.06], [-0.974, 6.1, 17.108], [-2.242, 9.726, 17.054], [-5.461, 6.568, 18.364], [0.957, 4.739, 18.373], [-0.328, 8.371, 18.372], [3.514, 5.646, 18.366], [-1.619, 3.831, 18.377], [-2.906, 7.467, 18.369], [0.308, 2.476, 19.693], [-0.976, 6.1, 19.71], [-2.254, 9.732, 19.674], [1.587, 7.003, 19.695], [-3.539, 5.195, 19.692], [-4.818, 8.825, 19.688], [3.504, 5.656, 21.011], [-1.617, 3.828, 21.02], [-2.903, 7.463, 21.012], [0.951, 4.746, 21.02], [-0.324, 8.364, 21.017], [-5.457, 6.561, 21.009], [1.59, 7.007, 22.372], [-3.54, 5.196, 22.334], [-4.82, 8.823, 22.335], [-0.988, 6.103, 22.333], [-2.257, 9.729, 22.277], [0.321, 2.47, 22.326]]}, "structure_relaxed_in_r2scan": {"lattice_angstrom": [[3.846, 5.44, 0.0], [-7.693, 5.44, 0.0], [-1.306, -1.831, 39.365]], "species": ["Zn", "Zn", "Zn", "Zn", "Zn", "Zn", "Zn", "V", "V", "Zn", "Zn", "V", "Zn", "Zn", "Zn", "Zn", "Zn", "Zn", "Si", "Si", "Si", "Si", "Si", "Si", "Si", "Si", "Si", "Si", "Si", "Si", "Si", "Si", "Si", "Si", "Si", "Si", "Si", "Si", "Si", "Si", "Si", "Si", "Si", "Si", "Si", "Si", "Si", "Si", "Si", "Si", "Si", "Si", "Si", "Si", "Si", "Si", "Si", "Si", "Si", "Si", "Si", "Si", "Si", "Si", "Si", "Si", "Si", "Si", "Si", "Si", "Si", "Si", "Si", "Si", "Si", "Si", "Si", "Si", "Si", "Si", "Si", "Si", "Si", "Si", "Si", "Si", "Si", "Si", "Si", "Si", "Si", "Si", "Si", "Si", "Si", "Si", "Zn", "Zn", "Zn", "Zn", "Zn", "Zn", "V", "Zn", "Zn", "V", "V", "Zn", "Zn", "Zn", "Zn", "Zn", "Zn", "Zn", "Zn", "Zn", "Zn", "V", "V", "V", "Zn", "Zn", "Zn", "Zn", "Zn", "Zn", "Zn", "Zn", "Zn", "V", "V", "V", "Zn", "Zn", "Zn", "Zn", "Zn", "Zn", "Zn", "Zn", "Zn", "V", "V", "V"], "cartesian_positions_angstrom": [[2.251, 6.589, -15.728], [-0.306, 5.654, -15.725], [-2.852, 4.76, -15.711], [0.95, 2.044, -15.712], [-5.44, 3.864, -15.7], [-4.156, 8.381, -15.702], [-4.796, 6.123, -14.492], [-2.139, 7.046, -14.363], [-3.611, 10.639, -14.366], [1.586, 4.293, -14.41], [-3.488, 2.511, -14.411], [-0.951, 3.4, -14.211], [-0.332, 5.758, -13.152], [2.277, 6.486, -13.152], [-2.916, 4.954, -13.124], [1.016, 1.847, -13.123], [-5.574, 4.166, -13.09], [-4.023, 8.082, -13.093], [-1.719, 7.45, -11.911], [-4.029, 10.236, -11.91], [-1.974, 2.811, -11.597], [0.073, 4.001, -11.59], [-5.55, 8.403, -11.264], [-4.048, 3.844, -11.262], [-1.969, 6.692, -9.689], [0.061, 0.117, -9.688], [-1.915, 1.388, -9.669], [0.009, 5.425, -9.666], [-5.695, 6.876, -9.513], [-3.904, 5.371, -9.511], [-1.943, 8.125, -7.771], [-3.814, 9.56, -7.771], [-1.919, 2.718, -7.711], [0.008, 4.088, -7.711], [1.952, 2.77, -7.624], [-3.863, 4.035, -7.624], [-1.937, 6.804, -5.798], [-5.757, 6.809, -5.747], [-1.911, 1.356, -5.784], [-3.852, 5.433, -5.746], [0.02, -0.001, -5.797], [-0.006, 5.447, -5.783], [-3.846, 4.08, -3.846], [-3.846, 9.519, -3.846], [0.0, 4.08, -3.846], [-1.923, 8.159, -3.846], [1.923, 2.72, -3.846], [-1.923, 2.72, -3.846], [-1.923, 6.8, -1.923], [-5.77, 6.8, -1.923], [-1.923, 1.36, -1.923], [-3.846, 5.44, -1.923], [0.0, 0.0, -1.923], [0.0, 5.44, -1.923], [-3.846, 4.08, 0.0], [-3.846, 9.519, 0.0], [0.0, 4.08, 0.0], [-1.923, 8.159, 0.0], [1.923, 2.72, 0.0], [-1.923, 2.72, 0.0], [-1.923, 6.8, 1.923], [-5.77, 6.8, 1.923], [-1.923, 1.36, 1.923], [-3.846, 5.44, 1.923], [0.0, 0.0, 1.923], [0.0, 5.44, 1.923], [-3.846, 4.08, 3.846], [-3.846, 9.519, 3.846], [0.0, 4.08, 3.846], [-1.923, 8.159, 3.846], [1.923, 2.72, 3.846], [-1.923, 2.72, 3.846], [-1.917, 6.805, 5.745], [-5.764, 6.792, 5.783], [-1.943, 1.36, 5.796], [-3.833, 5.435, 5.797], [-0.012, 0.004, 5.783], [-0.012, 5.43, 5.747], [-0.028, 4.028, 7.623], [-1.906, 8.203, 7.623], [-3.85, 9.52, 7.709], [-5.777, 8.15, 7.711], [-3.826, 4.113, 7.77], [-1.955, 2.678, 7.77], [-0.074, 5.36, 9.511], [-1.865, 6.865, 9.509], [-3.853, 10.852, 9.666], [-5.778, 6.816, 9.667], [1.862, 6.68, 9.688], [-3.801, 5.546, 9.688], [-0.221, 3.831, 11.261], [-1.722, 8.389, 11.263], [-3.793, 9.426, 11.591], [1.852, 2.798, 11.595], [-4.049, 4.781, 11.909], [-1.739, 1.997, 11.91], [-1.748, 4.15, 13.091], [-0.196, 8.064, 13.091], [0.907, 4.94, 13.124], [-2.852, 7.276, 13.124], [-5.437, 6.472, 13.149], [-0.357, 0.302, 13.152], [-4.82, 8.825, 14.211], [-2.284, 9.718, 14.41], [0.335, 2.494, 14.411], [-2.16, 1.59, 14.366], [-3.632, 5.184, 14.363], [-0.973, 6.106, 14.493], [-1.616, 3.847, 15.702], [-0.331, 8.364, 15.702], [-2.92, 7.467, 15.712], [0.97, 4.742, 15.712], [3.516, 5.637, 15.729], [-5.467, 6.573, 15.726], [-4.822, 8.827, 16.999], [1.591, 7.014, 17.044], [-3.542, 5.192, 17.039], [0.307, 2.487, 17.044], [-0.978, 6.106, 17.077], [-2.255, 9.72, 17.041], [-5.461, 6.56, 18.36], [0.959, 4.747, 18.363], [-0.329, 8.369, 18.367], [3.514, 5.651, 18.365], [-1.621, 3.837, 18.366], [-2.912, 7.461, 18.36], [0.307, 2.477, 19.684], [-0.976, 6.108, 19.691], [-2.256, 9.726, 19.677], [1.591, 7.009, 19.699], [-3.539, 5.197, 19.684], [-4.823, 8.825, 19.669], [3.501, 5.648, 21.005], [-1.618, 3.834, 21.008], [-2.903, 7.466, 21.001], [0.946, 4.743, 21.003], [-0.32, 8.374, 21.008], [-5.457, 6.558, 21.002], [1.589, 7.008, 22.369], [-3.537, 5.202, 22.329], [-4.823, 8.821, 22.323], [-0.977, 6.114, 22.326], [-2.255, 9.73, 22.291], [0.308, 2.468, 22.324]]}}], "notes_on_the_results": {"notes": ["in 1 of its 4 cells the two crystals have mixed, so the interface isn't abrupt: the barrier there is that of the mixed layer found, and not of the contact's own crystal and face, and the interface energy includes the heat of that reaction, as far as this thin cell and short search let it go", "the search could add or remove atoms at the chemical potentials given, as if from a reservoir, and the interface energy includes what that gained; had the two crystals been their only source, with pure elements left over, the same cells would give 0.91 J/m², or less if those elements reacted in turn"]}, "run_times": ["structure search with the learned potential PET-MAD, 4 runs (90 to 200 atoms): 644 to 1,326 s each on 16 vCPUs (AMD EPYC).", "r²SCAN relaxation in our DFT code, 4 runs (90 to 200 atoms): 55 to 329 s each on 16 vCPUs (AMD EPYC).", "r²SCAN single point in our DFT code (90 atoms): 221 s on 16 vCPUs (AMD EPYC).", "r²SCAN single point in our DFT code, 2 runs (144 to 200 atoms): 125 to 202 s each on 16 vCPUs (AMD EPYC).", "r²SCAN single point in our DFT code (192 atoms): 108 s on 60 vCPUs (Intel Xeon)."]}